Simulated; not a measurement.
{"formula": "MgAlO(PO4)", "space_group": "P2_1/c", "property": "relaxed structure and formation energy", "method": {"name": "r²SCAN", "program": "dft", "known_error": "On oxides and halides in our tests, it missed measured formation enthalpies by 0.07 eV per atom and volumes by 1% on average. Its competing phases and elements may have used any of our builds. Put on one zero, their energies agreed within 0.13 meV per atom in nine of ten, but about one magnetic run in fifty ended in another state."}, "notes": ["A learned potential took the relaxation's first steps, and DFT finished it. No distortion of lower symmetry was looked for, except any that an order of spins or orbitals brings, so the crystal may be unstable against one.", "The hull is built from a list of measured and predicted phases of these elements, in the same method. Most of those were relaxed by a learned potential and then loosely by DFT, which in a few left the potential's cell as it was.", "A label such as O1 counts that element's sites, in the structure's order.", "The formation energy is relative to hcp Mg, fcc Al, black P (measured enthalpies usually start from red P or else from white P, which lies higher) and O₂ molecules.", "Our list of phases has no other structure of this formula, so none was compared.", "The gap in r²SCAN is typically 20 to 30% too narrow, by our tests."], "values": {"formation_energy_eV_per_atom": -2.951, "energy_above_hull_meV_per_atom": 0, "cohesive_energy_eV_per_atom": 5.81, "band_gap_eV": 5.88, "gap_is_direct": false, "least_direct_gap_eV": 5.96, "density_g_per_cm3": 2.72, "volume_Å3_per_atom": 12.4, "magnetic_order": "none", "dimensions_of_bonding": 3, "is_polar": false, "nearest_neighbours_Å": {"P–O": 1.53, "Al–O": 1.73, "Mg–O": 2.01}, "neighbours": {"Mg": "5 O at 2.01 to 2.11 Å", "Al": "4 O at 1.73 to 1.77 Å [AlO₄ tetrahedron, angles 107 to 114°]", "P": "4 O (1 at 1.53 and 3 at 1.54 Å)", "O1 and O2": "1 P at 1.54 Å and 2 Mg at 2.03 to 2.11 Å", "O3": "2 Al at 1.73 and 1.74 Å (130° apart) and 1 Mg at 2.01 Å", "O4 and O5": "1 P at 1.53 to 1.54 Å and 1 Al at 1.75 to 1.77 Å (P–O–Al 134 to 141°)"}, "shortest_distances_of_other_pairs_Å": {"Al–Al": 3.14, "Mg–Al": 3.15, "Mg–Mg": 3.19}, "lowest_mixture_of_other_formulas": [{"formula": "Mg3(PO4)2", "space_group": "P2_1/c", "share_of_atoms": 0.542, "formation_energy_eV_per_atom": -2.855, "structure_is_from": "the Materials Project"}, {"formula": "AlPO4", "space_group": "P3_221", "share_of_atoms": 0.25, "formation_energy_eV_per_atom": -2.86, "structure_is_from": "the Materials Project"}, {"formula": "Al2O3", "space_group": "R-3c", "share_of_atoms": 0.208, "formation_energy_eV_per_atom": -3.308, "structure_is_from": "the Materials Project"}], "energy_above_that_mixture_meV_per_atom": 0}, "measured": ["Measured on MgAlPO5 (α, monoclinic): density 2.708 g/cm³ (298 K, calculated from X-ray cell).", "Measured on MgAlPO5 (α, monoclinic): density 2.71 g/cm³ (calculated from X-ray cell).", "Measured on MgAlPO5 (phase not stated): formation enthalpy -2405 kJ/mol, or -3.116 eV/atom.", "Measured on MgAlPO5 (phase not stated): formation enthalpy -2394 kJ/mol."], "structure": {"cell": {"a": 7.111, "b": 10.342, "c": 5.454, "beta": 98.51}, "sites": [["Mg", "4e", 0.0154, 0.1421, 0.1162], ["Al", "4e", 0.36, 0.1747, 0.5573], ["P", "4e", 0.2188, 0.5983, 0.9327], ["O", "4e", 0.0857, 0.6846, 0.0599], ["O", "4e", 0.1107, 0.5457, 0.688], ["O", "4e", 0.2688, 0.2191, 0.2554], ["O", "4e", 0.2853, 0.015, 0.6069], ["O", "4e", 0.3914, 0.6768, 0.8819]], "relaxed_in": "r²SCAN", "before_relaxation": {"source": "a calculated one from the Materials Project", "space_group": "P2_1/c", "cell": {"a": 7.088, "b": 10.308, "c": 5.436, "beta": 98.37}, "sites": [["Mg", "4e", 0.015, 0.1421, 0.1177], ["Al", "4e", 0.3592, 0.1745, 0.5584], ["P", "4e", 0.2187, 0.5985, 0.9318], ["O", "4e", 0.086, 0.6853, 0.0587], ["O", "4e", 0.1107, 0.5458, 0.6875], ["O", "4e", 0.2684, 0.2188, 0.2564], ["O", "4e", 0.2836, 0.0148, 0.6064], ["O", "4e", 0.3921, 0.6761, 0.8812]]}}, "notes_on_the_results": {"notes": ["Through its 5 O, Mg shares an edge with 1 Mg, and corners with 2 Mg (Mg–O–Mg 116°), 2 Al and 4 P. Through its 4 O, Al shares corners with 2 Mg, 2 Al (Al–O–Al 130°) and 2 P. Through its 4 O, P shares corners with 4 Mg and 2 Al.", "The relaxed crystal is itself among the listed phases, one from the Materials Project, and the Materials Project or the COD lists a sample in its space group.", "No moments survive from a start with parallel spins.", "The band gap is indirect, from the zone-boundary point k = (0.5, 0, 0) to Γ. The least direct gap lies at Γ. Here k is in the reciprocal axes of the conventional cell."]}, "run_times": {"relaxation_and_ground_state": ["The learned potential PET-MAD, first guess at the structure, which DFT may not use (32 atoms): 11 s on 4 vCPUs (AMD EPYC).", "r²SCAN single point, 2 runs (32 atoms): 15 s (36 k-points, spin-polarised) and 15 s (108 k-points) on 16 vCPUs.", "r²SCAN relaxation (32 atoms, 36 k-points, 5 steps): 14 s on 16 vCPUs (AMD EPYC).", "r²SCAN single point with band energies, 2 runs (32 atoms, 36 k-points): 9 s (bands at 24 k-points) and 19 s (bands at 69 k-points) on 16 vCPUs (AMD EPYC).", "Together these used 20 vCPU-minutes."]}}